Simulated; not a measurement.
{"formula": "Cs2BrClF8", "space_group": "Immm", "property": "band gap", "method": {"name": "HSE06, without phonons or spin–orbit coupling, but for the values that name the coupling", "program": "dft"}, "notes": ["Coordinates of k are in the reciprocal axes of the conventional cell."], "values": {"band_gap_eV": 5.21, "gap_type": "direct", "valence_top_at": "zone-boundary point k = (0, 0, 1)", "conduction_bottom_at": "zone-boundary point k = (0, 0, 1)", "least_direct_gap_eV": 5.21, "band_gap_with_spin_orbit_eV": 5.21}, "structure": {"cell": {"a": 5.525, "b": 6.833, "c": 12.156}, "sites": [["Cs", "4i", 0, 0, 0.2839], ["Br", "2b", 0, 0.5, 0.5], ["Cl", "2d", 0.5, 0, 0.5], ["F", "4h", 0, 0.2215, 0.5], ["F", "4j", 0.5, 0, 0.1584], ["F", "8l", 0, 0.3138, 0.1069]], "relaxed_in": "r²SCAN", "starting_structure": "a calculated one, made by putting other elements into a structure from the Materials Project or the Crystallography Open Database and relaxing it with the learned potential PET-OMat"}, "ground_state": {"method": "r²SCAN", "program": "dft", "energy_above_hull_meV_per_atom": 23, "band_gap_eV": 3.83, "magnetic_order": "none"}, "notes_on_the_results": {"notes": ["Spin–orbit coupling doesn't change the gap in r²SCAN on this structure, and so is taken not to change HSE06's."], "on_the_method": {"known_error": "In our tests on ten ionic halides to which it gave 4 to 6 eV, HSE06 was 1.1 to 2.6 eV narrower than the measured band gap."}}, "run_times": {"this_property": ["HSE06 single point with band energies (12 atoms, 32 k-points, bands at 3 k-points): 15 s on 16 vCPUs (Intel Xeon).", "r²SCAN+SOC single point with band energies (12 atoms, 48 k-points, with a search for the band edges over many further k-points): 16 s on 16 vCPUs (Intel Xeon).", "Together these used 8.3 vCPU-minutes.", "Of these, the runs added for a study of the band edges with spin–orbit coupling (methods run: r²SCAN+SOC) used 4.3 vCPU-minutes.", "A calculation may also rest on runs that weren't added for it."]}}